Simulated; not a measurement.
{"material": "amorphous Ga₀.₇Mg₀.₃O₁.₁₆N₀.₁₃ on Si", "family": "amorphous insulators on silicon, germanium and other cubic channels", "design": {"channel": "Si", "host": "Ga", "guest": "Mg", "share": 0.3, "nitrogen": 0.1}, "what": "one periodic stack of amorphous Ga₀.₇Mg₀.₃O₁.₁₆N₀.₁₃ and Si(001), with two interfaces", "formula": "Ga44Mg19N10O86Si88", "method": "A stack is periodic, with two abrupt interfaces on Si(001), and has no native oxide, interlayer, hydrogen or fixed charge. The insulator has just enough extra anions to take the electrons of the faces' cut bonds. The insulator was melted and quenched between the faces by the learned potential PET-MAD, with every mass set to 25 u, under restraints that keep the channel whole, its back bonds free of anions, the anions apart and the film unpolarised. Then r²SCAN relaxed it for up to about eight steps at one k-point, with the channel's inner planes held, and lined up the two sides by the potentials at their atoms. The insulator's edges are medians over 6 cells of the glass alone, which PET-MAD quenched and r²SCAN relaxed. They are from PBE0 with 1/ε∞ of exact exchange, in one snapshot of PET-MAD's zero-point and 300 K vibrations. The channel's edges are HSE06's at r²SCAN's lattice, with the valence edge raised as spin–orbit coupling raises r²SCAN's. The code is our DFT code, but for the channel's lattice and spin–orbit shift and the glass's ε∞, which are VASP's.", "check_against_measurements": {"summary": "This method failed its check, against internal photoemission from one group on 12 channels and photoemission from seven groups on silicon. Between channels, a change in the insulator's conduction edge over the channel's valence edge was 0.68 eV off (root mean square), where 0.5 was allowed and predicting no change gives 0.70. A change of insulator was 0.69 eV off for electrons, against 0.64, and 0.87 for holes, against 0.92. Without silica, both were about twice as far off as predicting no change. Against internal photoemission, the conduction edges of insulators other than silica lay 0.5 eV too low on silicon, on average, and 0.5 eV too high on germanium. Barriers for holes were 0.7 eV too high on average, and Al₂O₃'s and HfO₂'s on silicon 0.9 to 2.3 eV too high. Nine of the alloy channels weren't compared, SiGe among them. The channel's gap, which the barrier for electrons subtracts, is unchecked, as are the density, the permittivity and the bonds.", "properties": {}}, "caveats": ["The potential feels no long-range field, and it sets where the ions near the interface end up, and so the interface's dipole. Melting eight pairs again in r²SCAN moved their mean barriers by up to 0.7 eV, and the standard errors leave that out.", "A stack has a gap if r²SCAN gives it over 0.3 eV at its one k-point. The others are averaged in, and the mean is unsound if they are the majority.", "By our own rule, a cell is partly crystallised if its cations' strongest Bragg peak is over half a perfect crystal's. Glassy ones have 0.15 to 0.4 of it, and some lie between.", "The hybrid's gaps of these glasses can miss those of real films by about 2 eV either way. Silica's is 9.9 eV against a measured 8.9 (Afanas'ev and Stesmans, 2000)."], "this_stack": {"electron_barrier_ev": 0.018, "hole_barrier_ev": 3.438, "r2scan_gap_at_one_k_point_ev": 0.721}, "mean_of_all_stacks": {"electron_barrier_ev": -0.106, "hole_barrier_ev": 3.561, "percent_with_a_gap": 50.0}, "partly_crystallised": false, "strongest_bragg_peak_of_the_cations": 0.191, "mean_atom_of_the_channel_faces": {"bonds_to_insulator_anions": 2.0, "bonds_to_insulator_cations": 0.062, "bonds_along_the_face": 0.0, "share_with_under_four_bonds": 0.0}, "largest_force_left_ev_angstrom": 0.064, "quench_ps": 14.4, "structure_from_learned_potential": {"lattice_angstrom": [[10.88, 0.0, 0.0], [0.0, 10.88, 0.0], [0.0, 0.0, 32.89]], "sites_fractional": [["Si", 0.023, 0.0232, 0.4127], ["Si", 0.2431, 0.2185, 0.4148], ["Si", 0.9775, 0.4694, 0.4142], ["Si", 0.2708, 0.7604, 0.4187], ["Si", 0.4774, 0.9757, 0.4162], ["Si", 0.7649, 0.2693, 0.4121], ["Si", 0.5238, 0.5166, 0.4099], ["Si", 0.7402, 0.7247, 0.4134], ["Si", 0.1326, 0.3706, 0.3762], ["Si", 0.379, 0.1163, 0.3714], ["Si", 0.1267, 0.8696, 0.3751], ["Si", 0.3741, 0.6245, 0.3733], ["Si", 0.629, 0.3749, 0.3695], ["Si", 0.8779, 0.1274, 0.3723], ["Si", 0.6306, 0.8759, 0.3762], ["Si", 0.8766, 0.6155, 0.3714], ["Si", 0.0034, 0.2527, 0.3315], ["Si", 0.2484, 0.9947, 0.331], ["Si", 0.0008, 0.749, 0.3323], ["Si", 0.2492, 0.499, 0.3325], ["Si", 0.4992, 0.2485, 0.331], ["Si", 0.7509, 0.0005, 0.3324], ["Si", 0.502, 0.7526, 0.3324], ["Si", 0.7502, 0.5, 0.3287], ["Si", 0.125, 0.125, 0.2894], ["Si", 0.375, 0.375, 0.2894], ["Si", 0.125, 0.625, 0.2894], ["Si", 0.375, 0.875, 0.2894], ["Si", 0.625, 0.125, 0.2894], ["Si", 0.875, 0.375, 0.2894], ["Si", 0.625, 0.625, 0.2894], ["Si", 0.875, 0.875, 0.2894], ["Si", 0.0, 0.0, 0.2481], ["Si", 0.25, 0.25, 0.2481], ["Si", 0.0, 0.5, 0.2481], ["Si", 0.25, 0.75, 0.2481], ["Si", 0.5, 0.0, 0.2481], ["Si", 0.75, 0.25, 0.2481], ["Si", 0.5, 0.5, 0.2481], ["Si", 0.75, 0.75, 0.2481], ["Si", 0.125, 0.375, 0.2067], ["Si", 0.375, 0.125, 0.2067], ["Si", 0.125, 0.875, 0.2067], ["Si", 0.375, 0.625, 0.2067], ["Si", 0.625, 0.375, 0.2067], ["Si", 0.875, 0.125, 0.2067], ["Si", 0.625, 0.875, 0.2067], ["Si", 0.875, 0.625, 0.2067], ["Si", 0.0, 0.25, 0.1654], ["Si", 0.25, 0.0, 0.1654], ["Si", 0.0, 0.75, 0.1654], ["Si", 0.25, 0.5, 0.1654], ["Si", 0.5, 0.25, 0.1654], ["Si", 0.75, 0.0, 0.1654], ["Si", 0.5, 0.75, 0.1654], ["Si", 0.75, 0.5, 0.1654], ["Si", 0.125, 0.125, 0.124], ["Si", 0.375, 0.375, 0.124], ["Si", 0.125, 0.625, 0.124], ["Si", 0.375, 0.875, 0.124], ["Si", 0.625, 0.125, 0.124], ["Si", 0.875, 0.375, 0.124], ["Si", 0.625, 0.625, 0.124], ["Si", 0.875, 0.875, 0.124], ["Si", 0.99, 0.0099, 0.0836], ["Si", 0.2489, 0.2497, 0.0826], ["Si", 0.9987, 0.5015, 0.0826], ["Si", 0.2498, 0.7496, 0.0817], ["Si", 0.4966, 0.0034, 0.0809], ["Si", 0.745, 0.2556, 0.0802], ["Si", 0.4971, 0.5038, 0.0807], ["Si", 0.7442, 0.7569, 0.0844], ["Si", 0.1252, 0.3771, 0.0416], ["Si", 0.3688, 0.1263, 0.0385], ["Si", 0.1148, 0.8793, 0.0462], ["Si", 0.3709, 0.6271, 0.0368], ["Si", 0.6211, 0.3812, 0.037], ["Si", 0.8693, 0.133, 0.0378], ["Si", 0.626, 0.8804, 0.0403], ["Si", 0.8676, 0.6302, 0.0451], ["Si", 0.019, 0.2413, 0.9985], ["Si", 0.2092, 0.0174, 0.0025], ["Si", 0.9745, 0.7722, 0.0058], ["Si", 0.262, 0.4759, 0.9964], ["Si", 0.4744, 0.2712, 0.9968], ["Si", 0.7699, 0.9821, 0.9967], ["Si", 0.5204, 0.7398, 0.9987], ["Si", 0.7314, 0.5377, 0.9995], ["O", 0.1325, 0.122, 0.4251], ["O", 0.6716, 0.9903, 0.8689], ["O", 0.8134, 0.0387, 0.72], ["Mg", 0.6047, 0.9094, 0.5306], ["Mg", 0.8763, 0.1901, 0.7528], ["Ga", 0.7014, 0.4591, 0.5403], ["O", 0.9863, 0.9811, 0.541], ["O", 0.893, 0.1308, 0.8851], ["O", 0.7485, 0.889, 0.5764], ["O", 0.1506, 0.6107, 0.7332], ["O", 0.6815, 0.2268, 0.4492], ["O", 0.4783, 0.471, 0.4548], ["Mg", 0.819, 0.6813, 0.7773], ["Mg", 0.1704, 0.7251, 0.5995], ["O", 0.3697, 0.3763, 0.9844], ["Mg", 0.0035, 0.5144, 0.9455], ["Ga", 0.1634, 0.2223, 0.7043], ["O", 0.0016, 0.8749, 0.8935], ["O", 0.0054, 0.7044, 0.5135], ["O", 0.7851, 0.355, 0.7331], ["O", 0.8711, 0.3686, 0.426], ["Mg", 0.4115, 0.6655, 0.6613], ["Ga", 0.1263, 0.2784, 0.8199], ["O", 0.1126, 0.126, 0.9898], ["Ga", 0.1604, 0.5321, 0.6819], ["Mg", 0.6081, 0.8957, 0.6204], ["O", 0.4981, 0.0268, 0.4622], ["O", 0.2846, 0.2341, 0.8377], ["O", 0.2061, 0.1835, 0.5469], ["Ga", 0.2374, 0.7353, 0.7637], ["O", 0.7511, 0.7823, 0.9028], ["O", 0.4475, 0.0461, 0.8114], ["O", 0.6222, 0.629, 0.4264], ["O", 0.8413, 0.7534, 0.7222], ["O", 0.2495, 0.7158, 0.4668], ["Ga", 0.6682, 0.3697, 0.6917], ["Ga", 0.4865, 0.1578, 0.5763], ["N", 0.5087, 0.3152, 0.6792], ["O", 0.6235, 0.6353, 0.9857], ["O", 0.288, 0.6783, 0.5514], ["O", 0.1903, 0.417, 0.7948], ["O", 0.2708, 0.4412, 0.5138], ["Ga", 0.402, 0.5516, 0.5686], ["Ga", 0.4028, 0.1369, 0.7654], ["Ga", 0.3044, 0.1295, 0.8797], ["O", 0.4745, 0.8063, 0.9577], ["O", 0.6376, 0.5276, 0.893], ["Ga", 0.773, 0.6222, 0.9107], ["Ga", 0.0956, 0.5499, 0.7842], ["O", 0.4253, 0.3069, 0.766], ["O", 0.1627, 0.1275, 0.9061], ["Mg", 0.8354, 0.9562, 0.9054], ["O", 0.0376, 0.7103, 0.9652], ["Mg", 0.8657, 0.8043, 0.6131], ["O", 0.0057, 0.4776, 0.6596], ["N", 0.7199, 0.1484, 0.7934], ["O", 0.3935, 0.6998, 0.7855], ["N", 0.18, 0.0714, 0.6778], ["O", 0.1325, 0.7043, 0.8078], ["Ga", 0.095, 0.9879, 0.6397], ["Ga", 0.4717, 0.386, 0.6261], ["O", 0.8796, 0.8779, 0.9883], ["O", 0.2355, 0.3745, 0.6951], ["Ga", 0.9095, 0.3717, 0.6889], ["O", 0.7179, 0.0438, 0.5164], ["Mg", 0.1488, 0.5858, 0.5057], ["O", 0.7298, 0.0225, 0.9518], ["O", 0.2329, 0.1397, 0.753], ["O", 0.9372, 0.5814, 0.8892], ["Ga", 0.761, 0.292, 0.5967], ["Ga", 0.1836, 0.989, 0.728], ["O", 0.0727, 0.4568, 0.5643], ["Ga", 0.6747, 0.5769, 0.6225], ["O", 0.6444, 0.0493, 0.6482], ["N", 0.5082, 0.0557, 0.724], ["Mg", 0.8115, 0.0939, 0.6569], ["O", 0.3076, 0.8732, 0.738], ["N", 0.4779, 0.214, 0.5202], ["O", 0.552, 0.754, 0.7119], ["O", 0.2258, 0.9306, 0.9611], ["O", 0.6361, 0.8807, 0.7852], ["O", 0.5255, 0.4922, 0.5316], ["O", 0.375, 0.8672, 0.4237], ["O", 0.1911, 0.5138, 0.9541], ["Mg", 0.7044, 0.4201, 0.7854], ["O", 0.7074, 0.53, 0.6773], ["Ga", 0.4147, 0.3692, 0.4962], ["Ga", 0.6378, 0.3714, 0.8663], ["Ga", 0.8316, 0.0319, 0.5581], ["O", 0.0005, 0.2534, 0.7132], ["O", 0.2772, 0.9633, 0.5111], ["Ga", 0.9161, 0.9012, 0.7124], ["O", 0.2526, 0.7633, 0.9069], ["O", 0.8138, 0.7556, 0.4557], ["O", 0.0529, 0.8987, 0.743], ["N", 0.5032, 0.5594, 0.6174], ["N", 0.7884, 0.477, 0.592], ["Ga", 0.1099, 0.8285, 0.9302], ["Mg", 0.3681, 0.3936, 0.8195], ["O", 0.851, 0.1469, 0.5983], ["O", 0.9944, 0.6871, 0.6056], ["O", 0.9351, 0.9364, 0.6535], ["N", 0.4347, 0.8543, 0.6486], ["Ga", 0.922, 0.4584, 0.8502], ["O", 0.5866, 0.281, 0.5994], ["Ga", 0.3945, 0.3851, 0.718], ["O", 0.7144, 0.74, 0.6406], ["O", 0.0152, 0.531, 0.458], ["Ga", 0.6958, 0.8291, 0.8483], ["O", 0.5053, 0.7733, 0.5083], ["O", 0.3161, 0.2382, 0.4585], ["Mg", 0.9956, 0.757, 0.8482], ["O", 0.742, 0.2972, 0.5353], ["O", 0.7887, 0.2884, 0.6577], ["Ga", 0.8908, 0.6237, 0.4843], ["O", 0.5647, 0.2208, 0.8732], ["O", 0.4204, 0.55, 0.7139], ["Mg", 0.4695, 0.8583, 0.8061], ["Ga", 0.3607, 0.8808, 0.9272], ["Ga", 0.4538, 0.8986, 0.7029], ["O", 0.7433, 0.5649, 0.5007], ["O", 0.3987, 0.134, 0.6261], ["Ga", 0.6697, 0.0197, 0.7556], ["Ga", 0.3701, 0.1018, 0.492], ["Ga", 0.3391, 0.7966, 0.5097], ["O", 0.4134, 0.0181, 0.9005], ["O", 0.9876, 0.2006, 0.8012], ["Ga", 0.1502, 0.0243, 0.5494], ["N", 0.1902, 0.9272, 0.5969], ["Mg", 0.9541, 0.8664, 0.4957], ["O", 0.9334, 0.5361, 0.7979], ["O", 0.5312, 0.2042, 0.9593], ["O", 0.3663, 0.5194, 0.8662], ["Ga", 0.2008, 0.3485, 0.5573], ["O", 0.8174, 0.5284, 0.958], ["N", 0.7891, 0.3586, 0.8405], ["Ga", 0.0253, 0.2193, 0.9047], ["O", 0.9632, 0.9705, 0.452], ["O", 0.3351, 0.399, 0.591], ["O", 0.5517, 0.4514, 0.8214], ["Ga", 0.706, 0.693, 0.697], ["O", 0.9949, 0.3093, 0.954], ["Ga", 0.8452, 0.1926, 0.8349], ["Ga", 0.5999, 0.1026, 0.8327], ["Ga", 0.5145, 0.5898, 0.8558], ["Mg", 0.2721, 0.5871, 0.9074], ["Mg", 0.5883, 0.091, 0.9191], ["Ga", 0.5179, 0.1367, 0.6703], ["Ga", 0.5118, 0.636, 0.7522], ["Ga", 0.3553, 0.9654, 0.6152], ["O", 0.052, 0.3524, 0.8674], ["Mg", 0.5719, 0.6179, 0.4871], ["O", 0.8382, 0.7789, 0.824], ["O", 0.2383, 0.631, 0.6465], ["O", 0.4916, 0.983, 0.5726], ["O", 0.6709, 0.5878, 0.7605], ["Ga", 0.9634, 0.5237, 0.6008], ["O", 0.541, 0.7527, 0.8496], ["Ga", 0.6508, 0.191, 0.5017]]}, "structure_after_r2scan": {"lattice_angstrom": [[10.88, 0.0, 0.0], [0.0, 10.88, 0.0], [0.0, 0.0, 32.89]], "sites_fractional": [["Si", 0.025, 0.0217, 0.4125], ["Si", 0.2443, 0.215, 0.414], ["Si", 0.9798, 0.4667, 0.4132], ["Si", 0.2748, 0.7597, 0.4174], ["Si", 0.4813, 0.973, 0.4151], ["Si", 0.7673, 0.2692, 0.4112], ["Si", 0.5259, 0.5155, 0.4093], ["Si", 0.7438, 0.7217, 0.4131], ["Si", 0.1354, 0.369, 0.376], ["Si", 0.3812, 0.1142, 0.3711], ["Si", 0.1277, 0.8682, 0.3754], ["Si", 0.3766, 0.6229, 0.3728], ["Si", 0.6301, 0.3735, 0.3694], ["Si", 0.88, 0.126, 0.3725], ["Si", 0.6349, 0.8741, 0.3762], ["Si", 0.8793, 0.6138, 0.3711], ["Si", 0.0035, 0.2522, 0.3314], ["Si", 0.2486, 0.9939, 0.3309], ["Si", 0.0015, 0.7492, 0.3319], ["Si", 0.2499, 0.4987, 0.332], ["Si", 0.4992, 0.2482, 0.3307], ["Si", 0.7523, 0.0012, 0.332], ["Si", 0.5034, 0.753, 0.3322], ["Si", 0.7504, 0.4999, 0.3286], ["Si", 0.125, 0.125, 0.2894], ["Si", 0.375, 0.375, 0.2894], ["Si", 0.125, 0.625, 0.2894], ["Si", 0.375, 0.875, 0.2894], ["Si", 0.625, 0.125, 0.2894], ["Si", 0.875, 0.375, 0.2894], ["Si", 0.625, 0.625, 0.2894], ["Si", 0.875, 0.875, 0.2894], ["Si", 0.0, 0.0, 0.2481], ["Si", 0.25, 0.25, 0.2481], ["Si", 0.0, 0.5, 0.2481], ["Si", 0.25, 0.75, 0.2481], ["Si", 0.5, 0.0, 0.2481], ["Si", 0.75, 0.25, 0.2481], ["Si", 0.5, 0.5, 0.2481], ["Si", 0.75, 0.75, 0.2481], ["Si", 0.125, 0.375, 0.2067], ["Si", 0.375, 0.125, 0.2067], ["Si", 0.125, 0.875, 0.2067], ["Si", 0.375, 0.625, 0.2067], ["Si", 0.625, 0.375, 0.2067], ["Si", 0.875, 0.125, 0.2067], ["Si", 0.625, 0.875, 0.2067], ["Si", 0.875, 0.625, 0.2067], ["Si", 0.0, 0.25, 0.1654], ["Si", 0.25, 0.0, 0.1654], ["Si", 0.0, 0.75, 0.1654], ["Si", 0.25, 0.5, 0.1654], ["Si", 0.5, 0.25, 0.1654], ["Si", 0.75, 0.0, 0.1654], ["Si", 0.5, 0.75, 0.1654], ["Si", 0.75, 0.5, 0.1654], ["Si", 0.125, 0.125, 0.124], ["Si", 0.375, 0.375, 0.124], ["Si", 0.125, 0.625, 0.124], ["Si", 0.375, 0.875, 0.124], ["Si", 0.625, 0.125, 0.124], ["Si", 0.875, 0.375, 0.124], ["Si", 0.625, 0.625, 0.124], ["Si", 0.875, 0.875, 0.124], ["Si", 0.9926, 0.0075, 0.0838], ["Si", 0.2509, 0.2468, 0.0825], ["Si", 0.0005, 0.5, 0.0828], ["Si", 0.2523, 0.7473, 0.082], ["Si", 0.4982, 0.0012, 0.0807], ["Si", 0.7466, 0.2535, 0.0809], ["Si", 0.499, 0.5014, 0.0807], ["Si", 0.7454, 0.7557, 0.0846], ["Si", 0.1267, 0.3751, 0.0416], ["Si", 0.3702, 0.1224, 0.0379], ["Si", 0.117, 0.8751, 0.0467], ["Si", 0.3731, 0.625, 0.0368], ["Si", 0.6221, 0.3753, 0.0375], ["Si", 0.8712, 0.1309, 0.0386], ["Si", 0.6277, 0.8771, 0.0398], ["Si", 0.8696, 0.6288, 0.0456], ["Si", 0.0228, 0.2355, 0.9994], ["Si", 0.2106, 0.012, 0.0028], ["Si", 0.976, 0.7703, 0.0062], ["Si", 0.2661, 0.4724, 0.9972], ["Si", 0.4757, 0.2671, 0.9965], ["Si", 0.774, 0.9799, 0.998], ["Si", 0.5255, 0.733, 0.9986], ["Si", 0.7338, 0.5307, 0.0019], ["O", 0.134, 0.1202, 0.4259], ["O", 0.6771, 0.979, 0.8717], ["O", 0.8177, 0.0408, 0.7171], ["Mg", 0.609, 0.9062, 0.5288], ["Mg", 0.884, 0.1823, 0.7535], ["Ga", 0.7054, 0.4551, 0.5399], ["O", 0.9909, 0.9754, 0.5401], ["O", 0.9047, 0.1198, 0.8861], ["O", 0.7533, 0.8835, 0.5752], ["O", 0.155, 0.5987, 0.7333], ["O", 0.6824, 0.2287, 0.4486], ["O", 0.4786, 0.4703, 0.4544], ["Mg", 0.7674, 0.7477, 0.7765], ["Mg", 0.1757, 0.7161, 0.5985], ["O", 0.3732, 0.3741, 0.9842], ["Mg", 0.0097, 0.507, 0.9484], ["Ga", 0.1697, 0.2115, 0.7044], ["O", 0.0056, 0.8608, 0.8936], ["O", 0.0117, 0.7008, 0.5129], ["O", 0.7941, 0.3516, 0.7335], ["O", 0.8726, 0.3684, 0.4262], ["Mg", 0.418, 0.6598, 0.6606], ["Ga", 0.1364, 0.2691, 0.8202], ["O", 0.1123, 0.1179, 0.9889], ["Ga", 0.1677, 0.5226, 0.6817], ["Mg", 0.6129, 0.8894, 0.619], ["O", 0.5044, 0.0242, 0.4613], ["O", 0.2951, 0.2234, 0.8372], ["O", 0.2117, 0.1766, 0.548], ["Ga", 0.2425, 0.7219, 0.7644], ["O", 0.7582, 0.7672, 0.9129], ["O", 0.4608, 0.0319, 0.81], ["O", 0.6251, 0.6267, 0.4263], ["O", 0.8349, 0.7634, 0.7209], ["O", 0.2536, 0.7121, 0.4656], ["Ga", 0.6746, 0.3623, 0.6924], ["Ga", 0.4896, 0.1556, 0.5747], ["N", 0.516, 0.3071, 0.6788], ["O", 0.6274, 0.6269, 0.9855], ["O", 0.2948, 0.6734, 0.5507], ["O", 0.1969, 0.4091, 0.7952], ["O", 0.2745, 0.4367, 0.5141], ["Ga", 0.4071, 0.5448, 0.5677], ["Ga", 0.4089, 0.1256, 0.7653], ["Ga", 0.3162, 0.1244, 0.8807], ["O", 0.481, 0.7951, 0.9564], ["O", 0.6476, 0.5163, 0.8913], ["Ga", 0.7794, 0.6033, 0.9141], ["Ga", 0.0952, 0.5382, 0.7839], ["O", 0.4297, 0.2948, 0.766], ["O", 0.1743, 0.1207, 0.9066], ["Mg", 0.8505, 0.9523, 0.9104], ["O", 0.0395, 0.7041, 0.9661], ["Mg", 0.87, 0.7973, 0.6117], ["O", 0.0112, 0.4704, 0.6604], ["N", 0.7348, 0.1238, 0.7944], ["O", 0.4004, 0.6905, 0.7855], ["N", 0.1847, 0.0618, 0.6769], ["O", 0.1328, 0.6925, 0.8074], ["Ga", 0.1015, 0.9815, 0.6377], ["Ga", 0.4779, 0.3802, 0.6259], ["O", 0.8866, 0.8795, 0.9872], ["O", 0.2415, 0.363, 0.6942], ["Ga", 0.9168, 0.3621, 0.689], ["O", 0.7212, 0.0418, 0.5161], ["Mg", 0.1554, 0.583, 0.5021], ["O", 0.7345, 0.0225, 0.953], ["O", 0.2397, 0.1265, 0.7524], ["O", 0.9422, 0.5685, 0.8909], ["Ga", 0.7661, 0.2874, 0.5956], ["Ga", 0.188, 0.9776, 0.727], ["O", 0.0762, 0.4445, 0.5666], ["Ga", 0.6796, 0.5699, 0.6222], ["O", 0.6493, 0.0428, 0.647], ["N", 0.5107, 0.0489, 0.7221], ["Mg", 0.8156, 0.091, 0.6551], ["O", 0.3092, 0.8595, 0.7368], ["N", 0.4816, 0.2109, 0.519], ["O", 0.5458, 0.737, 0.7074], ["O", 0.2299, 0.9235, 0.9615], ["O", 0.6368, 0.8686, 0.7744], ["O", 0.5313, 0.4883, 0.5312], ["O", 0.3772, 0.8671, 0.4245], ["O", 0.1966, 0.5096, 0.9542], ["Mg", 0.7549, 0.4485, 0.7856], ["O", 0.7114, 0.5218, 0.6768], ["Ga", 0.4149, 0.3628, 0.4939], ["Ga", 0.6454, 0.3613, 0.8621], ["Ga", 0.8362, 0.0271, 0.557], ["O", 0.0075, 0.2441, 0.7134], ["O", 0.2819, 0.9588, 0.51], ["Ga", 0.9199, 0.9023, 0.709], ["O", 0.2589, 0.7548, 0.9069], ["O", 0.8172, 0.752, 0.4559], ["O", 0.0517, 0.8962, 0.7416], ["N", 0.5085, 0.5528, 0.6168], ["N", 0.7933, 0.4709, 0.5917], ["Ga", 0.1158, 0.8173, 0.9306], ["Mg", 0.3767, 0.3851, 0.8185], ["O", 0.8559, 0.1425, 0.5971], ["O", 0.9991, 0.6797, 0.6057], ["O", 0.9402, 0.9321, 0.651], ["N", 0.4386, 0.8503, 0.6469], ["Ga", 0.9323, 0.4419, 0.8529], ["O", 0.592, 0.2747, 0.5991], ["Ga", 0.3998, 0.3712, 0.7177], ["O", 0.7195, 0.7324, 0.6397], ["O", 0.0195, 0.5278, 0.4572], ["Ga", 0.6988, 0.8119, 0.8627], ["O", 0.51, 0.7687, 0.5076], ["O", 0.3185, 0.2351, 0.4581], ["Mg", 0.992, 0.7387, 0.8492], ["O", 0.7452, 0.2931, 0.5348], ["O", 0.7943, 0.283, 0.6576], ["Ga", 0.8961, 0.6193, 0.4839], ["O", 0.5698, 0.2118, 0.8709], ["O", 0.4216, 0.5358, 0.7141], ["Mg", 0.4837, 0.8477, 0.8048], ["Ga", 0.365, 0.8739, 0.9281], ["Ga", 0.4573, 0.8893, 0.7018], ["O", 0.7488, 0.5625, 0.5011], ["O", 0.4028, 0.1289, 0.6247], ["Ga", 0.6731, 0.0184, 0.7517], ["Ga", 0.376, 0.0971, 0.4906], ["Ga", 0.344, 0.7917, 0.5084], ["O", 0.4211, 0.0093, 0.9008], ["O", 0.999, 0.1892, 0.8013], ["Ga", 0.1554, 0.0178, 0.5479], ["N", 0.1957, 0.9198, 0.5953], ["Mg", 0.956, 0.8615, 0.4941], ["O", 0.9376, 0.5125, 0.7999], ["O", 0.5282, 0.2028, 0.9574], ["O", 0.3757, 0.5091, 0.8658], ["Ga", 0.2063, 0.3419, 0.5575], ["O", 0.8223, 0.5129, 0.9608], ["N", 0.8, 0.3434, 0.8403], ["Ga", 0.0357, 0.2105, 0.9062], ["O", 0.9629, 0.9713, 0.4521], ["O", 0.3413, 0.3924, 0.5908], ["O", 0.565, 0.4509, 0.8184], ["Ga", 0.7082, 0.6835, 0.6967], ["O", 0.0002, 0.302, 0.9542], ["Ga", 0.8573, 0.178, 0.8351], ["Ga", 0.6105, 0.0891, 0.8329], ["Ga", 0.5231, 0.5798, 0.8551], ["Mg", 0.2823, 0.5781, 0.9077], ["Mg", 0.5935, 0.0869, 0.9199], ["Ga", 0.5218, 0.1296, 0.6686], ["Ga", 0.5132, 0.6238, 0.7505], ["Ga", 0.3605, 0.9603, 0.613], ["O", 0.0642, 0.3404, 0.8684], ["Mg", 0.5765, 0.6125, 0.4867], ["O", 0.8264, 0.7627, 0.83], ["O", 0.2437, 0.624, 0.6466], ["O", 0.4965, 0.9801, 0.571], ["O", 0.6785, 0.5972, 0.7579], ["Ga", 0.9675, 0.5161, 0.6015], ["O", 0.5485, 0.7445, 0.8498], ["Ga", 0.6546, 0.1884, 0.5005]]}, "definitions": "The barrier for holes is the channel's valence edge less the insulator's, and that for electrons is the insulator's conduction edge less the channel's. By our own rule, the glass's valence edge passes over one filled level for every 20 anions, which in oxides usually puts it 0.2 to 0.7 eV under the highest, and with nitrogen can put it further. Its conduction edge passes over up to as many empty levels that are spread over fewer than ten atoms.", "run_times": ["r²SCAN and HSE06 on the channel's crystal in our DFT code (8 atoms): 26 s on 16 vCPUs (Intel Xeon).", "melt, quench and vibrations of the glass with PET-MAD, 6 runs (128 atoms): 2,929 to 4,520 s each on 4 vCPUs (AMD EPYC).", "r²SCAN relaxation of the glass in our DFT code, 6 runs (128 atoms): 107 to 373 s each on 16 vCPUs (AMD EPYC, Intel Xeon).", "levels of the glass in our DFT code, once with HSE06 and twice with dielectric-dependent PBE0, 6 runs (128 atoms): 424 to 734 s each on 16 vCPUs (AMD EPYC, Intel Xeon).", "melt and quench of the insulator on the channel with PET-MAD, 10 runs (247 atoms): 825 to 1,395 s each on 16 vCPUs (AMD EPYC, Intel Xeon).", "r²SCAN relaxation of the stack in our DFT code, 10 runs (247 atoms): 130 to 752 s each on 16 vCPUs (AMD EPYC, Intel Xeon)."]}